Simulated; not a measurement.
{"formula": "C12H30N8O6Pt", "space_group": "P-1", "property": "band gap", "method": {"name": "HSE06, without phonons or spin–orbit coupling, but for the values that name the coupling", "program": "dft", "known_error": ""}, "notes": ["If this gap lies between the filled and the empty d levels of Pt, excitations within that shell can absorb light far below it.", "HSE06's band edges were sought on its k-mesh, at points where the ground state's bands lie at or near their edges, and where its own levels pointed to a narrower gap. So a place that symmetry doesn't fix is usually taken from those bands, and is only rough.", "The change that spin–orbit coupling makes to the gap is from HSE06 made self-consistent with it.", "Coordinates of k are in the reciprocal axes of the conventional cell."], "structure": {"cell": {"a": 6.9, "b": 7.515, "c": 9.04, "alpha": 86.6, "beta": 86.17, "gamma": 86.08}, "sites": [["Pt", "1a", 0, 0, 0], ["C", "2i", 0.1447, 0.1231, 0.2814], ["C", "2i", 0.1619, 0.4311, 0.2998], ["C", "2i", 0.2165, 0.0913, 0.4269], ["C", "2i", 0.2567, 0.2326, 0.5025], ["C", "2i", 0.2631, 0.5573, 0.5247], ["C", "2i", 0.3444, 0.847, 0.808], ["O", "2i", 0.1372, 0.5907, 0.2493], ["O", "2i", 0.1871, 0.4247, 0.925], ["O", "2i", 0.4936, 0.7439, 0.1997], ["N", "2i", 0.0952, 0.9917, 0.205], ["N", "2i", 0.125, 0.2936, 0.2219], ["N", "2i", 0.2286, 0.8178, 0.9496], ["N", "2i", 0.2293, 0.4031, 0.4418], ["H", "2i", 0.0724, 0.4101, 0.8698], ["H", "2i", 0.1163, 0.8689, 0.2569], ["H", "2i", 0.1344, 0.6497, 0.5265], ["H", "2i", 0.1579, 0.3673, 0.0247], ["H", "2i", 0.1803, 0.6915, 0.952], ["H", "2i", 0.2388, 0.9567, 0.4745], ["H", "2i", 0.2489, 0.8508, 0.7167], ["H", "2i", 0.2941, 0.5112, 0.6375], ["H", "2i", 0.3215, 0.8161, 0.0335], ["H", "2i", 0.3128, 0.2202, 0.6122], ["H", "2i", 0.3845, 0.6287, 0.4727], ["H", "2i", 0.4136, 0.973, 0.8068], ["H", "2i", 0.3956, 0.3245, 0.8495], ["H", "2i", 0.3853, 0.6674, 0.2166], ["H", "2i", 0.4564, 0.7378, 0.7948]], "relaxed_in": "r²SCAN+rVV10", "starting_structure": "a measured one from the Crystallography Open Database"}, "values": {"band_gap_eV": 3.61, "gap_type": "indirect", "valence_top_at": "zone-boundary point k = (0.5, 0.5, 0)", "conduction_bottom_at": "near k = (0.28, −0.17, 0.46)", "least_direct_gap_eV": 3.73, "least_direct_gap_at": "zone-boundary point k = (0, 0, 0.5)", "band_gap_with_spin_orbit_eV": 3.54, "least_direct_gap_with_spin_orbit_eV": 3.65}, "ground_state": {"method": "r²SCAN+rVV10", "program": "dft", "energy_above_hull_meV_per_atom": 111, "band_gap_eV": 2.68, "band_gap_with_spin_orbit_eV": 2.6, "magnetic_order": "none"}, "notes_on_the_results": {"notes": ["The remaining notes are on the crystal's structure and ground state.", "Its volume ends 5% smaller than in the measured structure from which it began. The calculation leaves out thermal and zero-point expansion."]}, "run_times": {"this_property": ["HSE06 single point with band energies (57 atoms, 24 k-points, bands at 6 k-points): 20 s on 32 vCPUs (AMD EPYC).", "HSE06 single point with band energies (57 atoms, 12 k-points, bands at 4 k-points): 15 s on 16 vCPUs (AMD EPYC).", "HSE06+SOC single point with band energies (57 atoms, 12 k-points, bands at 4 k-points): 2.2 min on 32 vCPUs (Intel Xeon).", "Together these used 85 vCPU-minutes."]}}